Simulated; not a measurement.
{"formula": "CrN", "space_group": "Pmmn", "property": "relaxed structure and ground state", "method": {"name": "revPBE+D3", "program": "dft", "in_general": "The crystal is relaxed with density functional theory in a plane-wave PAW code, using revPBE+D3, with spin. That is revPBE, a GGA functional, with the D3(BJ) correction for dispersion forces. DFT starts from a learned potential's guess (PET-MAD or PET-OMat) where that lies near the starting structure, and from the starting structure too where the guess goes far. A few collinear magnetic orders are tried wherever a moment survives, and the relaxation keeps the starting symmetry unless such an order lowers it. All this is at 0 K, for perfectly ordered crystals, without zero-point energy, spin–orbit coupling or a Hubbard U."}, "structure": {"origin_choice": 2, "cell": {"a": 2.971, "b": 4.047, "c": 2.826}, "sites": [["Cr", "2a", 0.25, 0.25, 0.2039], ["N", "2b", 0.25, 0.75, 0.2883]], "relaxed_in": "revPBE+D3", "starting_structure": "a measured one from the Crystallography Open Database", "before_relaxation": {"space_group": "Fm-3m", "cell": {"a": 4.148}, "sites": [["Cr", "4a", 0, 0, 0], ["N", "4b", 0.5, 0.5, 0.5]]}}, "values": {"volume_Å3_per_atom": 8.5, "density_g_per_cm3": 6.45, "formation_energy_eV_per_atom": -0.528, "band_gap_eV": 0.0, "magnetic_order": "antiferromagnetic", "net_spin_moment_μB_per_formula_unit": 0.0, "largest_atomic_spin_moment_μB": 2.02}, "measured": ["Measured at an unlisted temperature, in space group Fm-3m: a = 4.148 Å (Nolze et al., Mineralogical Magazine, 2006; COD 9016422). The relaxed volume is 4.8% smaller. The relaxed crystal is less symmetric than the measured one: its cell's shape differs by strains of up to 2.9%, and its atoms are displaced by up to 0.13 Å. The measured crystal has half as many atoms in its primitive cell."], "notes_on_the_results": {"notes": ["Relaxed CrN: space group Pmmn, 4 atoms in the primitive cell, 8.50 Å³ per atom, 6.45 g/cm³", "The crystal began in space group Fm-3m with 2 atoms in the primitive cell, and lost some of that symmetry.", "Neighbours: Cr has 6 N (4 at 2.04 and 2 at 2.07 Å) and 12 Cr at 2.76 to 3.02 Å [CrN₆ octahedron, angles 85 to 95°]. N has 6 Cr (4 at 2.04 and 2 at 2.07 Å).", "Formation energy: −0.528 eV per atom, from antiferromagnetic bcc Cr (space group Im-3m) and N₂ molecules.", "Magnetism: antiferromagnetic, with no net moment. Spins are opposed in all of the Cr–Cr pairs at 2.76 Å and in all at 2.83 Å. The spins form (001) layers 1.1 to 1.7 Å apart, two up and two down. In the usual cubic axes of the undistorted crystal, they are (110) layers. The pairs that N bridges at over 140° are Cr–N–Cr at 4.05 Å (167°), all parallel; and Cr–N–Cr at 4.10 Å (179°), all opposed. The moments within atomic spheres, whose radii are about 0.4 of each atom's shortest bond and so grow with it, are Cr ±2.02 μB.", "This is the lowest state found from 19 collinear starts. On the structure relaxed from parallel spins, rougher runs with fewer k-points give the states these energies in meV per Cr, by the share of Cr–Cr pairs that are opposed: 2/3 at 2.90 Å and 1/3 at 4.11 Å, −242; 7/12 at 2.90 Å and half at 4.11 Å, −204; 2/3 at 2.90 Å and none at 4.11 Å, −203; this order (half at 2.90 Å and 2/3 at 4.11 Å), −197; half at 2.90 Å and all at 4.11 Å, −192; parallel, 0. With each relaxed and with the full k-points, this state lies 307 meV per Cr below parallel spins. The order that is lowest in the list was relaxed too, and ended clearly higher. The list leaves out further states, from −119 up.", "Band gap (revPBE+D3): none, as the valence and conduction bands overlap, by at least 0.44 eV. The density of states at the Fermi level, averaged over about 0.1 eV, is 0.16 per eV per atom."]}, "run_times": {"this_calculation": ["revPBE+D3 single point, 24 runs: from 1 s (2 atoms, 864 k-points, spin-polarised, light settings) to 55 s (8 atoms, 864 k-points, spin-polarised, light settings) on 4 vCPUs (Intel Xeon), summing to 2.6 min.", "revPBE+D3 single point, 2 runs (8 atoms, spin-polarised): 6 s (1,024 k-points, light settings) and 50 s (3,456 k-points) on 16 vCPUs (Intel Xeon).", "revPBE+D3 relaxation, 5 runs (spin-polarised): from 13 s (2 atoms, 17×17×17 k-mesh, 6 steps) to 73 s (8 atoms, 588 k-points, 7 steps) on 4 vCPUs (Intel Xeon), summing to 3.1 min.", "revPBE+D3 relaxation, 3 runs (spin-polarised): from 34 s (4 atoms, 6,912 k-points, 4 steps) to 1.8 min (8 atoms, 560 k-points, 9 steps) on 16 vCPUs (Intel Xeon), summing to 3.3 min.", "revPBE+D3 single point with band energies, 5 runs (8 atoms, 3,456 k-points, spin-polarised): from 21 s (bands at 7 k-points) to 64 s (bands at 24 k-points) on 16 vCPUs (Intel Xeon), summing to 3.0 min.", "s-dftd3, D3 dispersion energies at several volumes (8 atoms): 1 s on 4 vCPUs (AMD EPYC).", "Together these used 2.3 vCPU-hours."]}}